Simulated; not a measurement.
{"formula": "Ce2Te7O17Cl2", "space_group": "P2/c", "property": "spin–orbit splittings at the band edges", "method": {"name": "r²SCAN with spin–orbit coupling", "program": "dft", "known_error": "In our tests on 11 semiconductors with no atom heavier than tellurium, r²SCAN's split-off energies were typically 5% under the measured ones (in Carrier and Wei, arXiv:cond-mat/0403409), while its gaps are usually too narrow, and its spin splittings have had only one test against measurement (Sakano et al., arXiv:1205.3005)."}, "notes": ["The bands, and so the gap, were made self-consistent with spin–orbit coupling, with no atom moved.", "The crystal has an inversion, which with time reversal keeps every level twofold, so no band's spins are split.", "Coordinates of k are in the reciprocal axes of the conventional cell.", "The remaining notes are on the crystal's structure and ground state.", "The gap in r²SCAN is typically 20 to 30% too narrow, by our tests.", "With spin–orbit coupling a gap in r²SCAN is usually too narrow, so it needn't be nearer the real one than the gap without."], "caution": "The crystal's structure or ground state is in some doubt; see the notes after the results.", "structure": {"cell": {"a": 9.751, "b": 5.371, "c": 20.331, "beta": 111.67}, "sites": [["Ce", "4g", 0.0058, 0.1373, 0.4091], ["Te", "2e", 0, 0.4458, 0.25], ["Te", "4g", 0.2702, 0.322, 0.5815], ["Te", "4g", 0.2918, 0.3964, 0.9114], ["Te", "4g", 0.3277, 0.0097, 0.757], ["Cl", "4g", 0.471, 0.1731, 0.0822], ["O", "2f", 0.5, 0.8121, 0.25], ["O", "4g", 0.0986, 0.2116, 0.2148], ["O", "4g", 0.1188, 0.095, 0.5331], ["O", "4g", 0.1427, 0.4314, 0.0894], ["O", "4g", 0.1431, 0.165, 0.9013], ["O", "4g", 0.1607, 0.3645, 0.3499], ["O", "4g", 0.2133, 0.1222, 0.6641], ["O", "4g", 0.229, 0.4048, 0.4788], ["O", "4g", 0.2782, 0.272, 0.8034]], "relaxed_in": "r²SCAN", "starting_structure": "a measured one from the Crystallography Open Database"}, "values": {"r²SCAN_gap_without_the_coupling_eV": 1.54, "r²SCAN_gap_with_the_coupling_eV": 1.41, "valence_top_at": "near k = (0, 0.5, 0.17)", "conduction_bottom_at": "zone-boundary point k = (0.5, 0.5, 0)", "valence_spin_splitting_meV": 0, "valence_spin_splitting_coefficient_α_eV_Å": 0, "conduction_spin_splitting_meV": 0, "conduction_spin_splitting_coefficient_α_eV_Å": 0}, "ground_state": {"method": "r²SCAN", "program": "dft", "energy_above_hull_meV_per_atom": 0, "magnetic_order": "none"}, "notes_on_the_results": {"notes": ["Without the coupling, neither edge is a threefold level that lies clear of the other bands, so no split-off energy is given.", "The remaining notes are on the crystal's structure and ground state.", "The ground state's band edges weren't searched for again with spin–orbit coupling, so its gap with that may be too wide."]}, "run_times": {"this_property": ["r²SCAN+SOC single point with band energies (56 atoms, 15 k-points, with a search for the band edges over many further k-points): 46 s on 16 vCPUs (AMD EPYC)."]}}